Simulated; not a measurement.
{"formula": "TlPbAsF6", "space_group": "P3", "property": "spin–orbit splittings at the band edges", "method": {"name": "r²SCAN with spin–orbit coupling", "program": "dft", "known_error": "In our tests on 11 semiconductors with no atom heavier than tellurium, r²SCAN's split-off energies were typically 5% under the measured ones (in Carrier and Wei, arXiv:cond-mat/0403409), while its gaps are usually too narrow, and its spin splittings have had only one test against measurement (Sakano et al., arXiv:1205.3005)."}, "notes": ["The bands, and so the gap, were made self-consistent with spin–orbit coupling, with no atom moved.", "Coordinates of k are in the reciprocal axes of the conventional cell.", "The remaining notes are on the crystal's structure and ground state.", "Without spin–orbit coupling, the gap in r²SCAN+rVV10 of a halide of Tl or Pb is typically about 10% too narrow.", "With spin–orbit coupling a gap in r²SCAN+rVV10 is usually too narrow, so it needn't be nearer the real one than the gap without."], "structure": {"cell": {"a": 6.534, "c": 3.898}, "sites": [["Tl", "1a", 0, 0, 0], ["Pb", "1b", "1/3", "2/3", 0.4268], ["As", "1c", "2/3", "1/3", 0.6838], ["F", "3d", 0.0676, 0.4148, 0.8375], ["F", "3d", 0.4241, 0.2882, 0.4133]], "relaxed_in": "r²SCAN+rVV10", "starting_structure": "a calculated one from the Alexandria database"}, "values": {"r²SCAN_gap_without_the_coupling_eV": 4.03, "r²SCAN_gap_with_the_coupling_eV": 3.81, "valence_top_at": "near k = (0.03, 0.03, 0.5)", "conduction_bottom_at": "near k = (0.11, 0.11, 0.5)", "valence_spin_splitting_meV": 6, "valence_spin_splitting_coefficient_α_eV_Å": 0.06, "conduction_spin_splitting_meV": 36}, "ground_state": {"method": "r²SCAN+rVV10", "program": "dft", "energy_above_hull_meV_per_atom": 40, "magnetic_order": "none"}, "notes_on_the_results": {"notes": ["Without the coupling, neither edge is a threefold level that lies clear of the other bands, so no split-off energy is given.", "Spins at the valence edge: the band's two branches lie 5.9 meV apart. The edge lies 0.053 Å⁻¹ from A, where time reversal makes them meet, and 1.6 meV higher than the band there. Near A they part by 2αk, with a linear coefficient α of 0.06 eV Å across [0 0 1] and next to nothing along it. The spins mix Rashba's pattern with a radial one. Their component along any one axis makes up at most 49% of their squared length, with each direction of k weighted by its splitting squared. Rashba's pattern makes up 78% of the spins' squared length, with the same weights.", "Spins at the conduction edge: the band's two branches lie 36 meV apart. The edge is a valley away from the k-points at which time reversal makes them meet, so it has no linear coefficient. Of such points the band comes nearest to the edge at A, 21 meV higher, near which its branches part by 2αk, with α of 0.12 eV Å across [0 0 1] and next to nothing along it."]}, "run_times": {"this_property": ["r²SCAN single point, 2 runs (9 atoms): 8 s (72 k-points) and 18 s (300 k-points) on 4 vCPUs (Intel Xeon).", "r²SCAN single point with band energies, 2 runs (9 atoms, 72 k-points): 17 s (bands at 44 k-points) and 18 s (bands at 75 k-points) on 4 vCPUs (Intel Xeon).", "r²SCAN+SOC single point with band energies (9 atoms, 72 k-points, with a search for the band edges over many further k-points): 30 s on 16 vCPUs (Intel Xeon).", "Together these used 12 vCPU-minutes."]}}